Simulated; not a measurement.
{"formula": "EuTe", "space_group": "Fm-3m", "property": "relaxed structure and ground state", "method": {"name": "r²SCAN+D3", "program": "dft", "in_general": "The crystal is relaxed with density functional theory in a plane-wave PAW code, using r²SCAN+D3, with spin. That is r²SCAN, a meta-GGA functional, with the D3(BJ) correction for dispersion forces. DFT starts from a learned potential's guess (PET-MAD or PET-OMat) where that lies near the starting structure, and from the starting structure too where the guess goes far. A few collinear magnetic orders are tried wherever a moment survives, and the relaxation keeps the starting symmetry unless such an order lowers it. All this is at 0 K, for perfectly ordered crystals, without zero-point energy, spin–orbit coupling or a Hubbard U. D3 adds an attraction between pairs of atoms, whose strength goes by their elements and their numbers of neighbours. It is used with Becke–Johnson damping and without its three-body term. D4 has one, but its pair terms differ too, since they depend on charges and have other fitted numbers. In the binding between layers, chains or molecules, that difference outweighed the triples in about half of 38 crystals that we compared. For some elements the pairs' strength can change abruptly with the number of neighbours, which put steps of up to 75 meV per atom in the energies of their measured crystals as we scaled the cells. Such steps turned up with Cr, Mn, Fe, Co, Ni, Ge, Mo, Tc, Ru, Pd, In, Sn, W, Re, Tl and Pb, though seldom with some of them.", "caveats": ["r²SCAN can make the volume of a compound of divalent Eu 5% too small. It also binds trivalent Eu too weakly, by about 0.6 eV for each Eu atom beyond its usual error, in our test against measurement.", "The ground state's runs didn't search the filling of the open d or f shell, so a state of lower energy, perhaps with a gap, may have been missed."]}, "notes": ["r²SCAN can make the volume of a compound of divalent Eu 5% too small. It also binds trivalent Eu too weakly, by about 0.6 eV for each Eu atom beyond its usual error, in our test against measurement."], "structure": {"cell": {"a": 6.51}, "sites": [["Eu", "4a", 0, 0, 0], ["Te", "4b", 0.5, 0.5, 0.5]], "relaxed_in": "r²SCAN+D3", "starting_structure": "a measured one from the Crystallography Open Database", "before_relaxation": {"space_group": "Fm-3m", "cell": {"a": 6.572}, "sites": [["Eu", "4a", 0, 0, 0], ["Te", "4b", 0.5, 0.5, 0.5]]}}, "values": {"volume_Å3_per_atom": 34.49, "density_g_per_cm3": 6.73, "formation_energy_eV_per_atom": -1.983, "band_gap_eV": 0.0, "magnetic_order": "ferromagnetic", "net_spin_moment_μB_per_formula_unit": 7.0, "largest_atomic_spin_moment_μB": 6.89}, "measured": ["Measured at an unlisted temperature: a = 6.572 Å (Klemm and Senff, Zeitschrift für anorganische und allgemeine Chemie, 1939; COD 1010578). Cells that old were often given in kX units, and so may be 0.2% too short. The relaxed volume is 2.8% smaller."], "notes_on_the_results": {"notes": ["Relaxed EuTe: space group Fm-3m, 2 atoms in the primitive cell, 34.49 Å³ per atom, 6.73 g/cm³", "Neighbours: Eu has 6 Te at 3.26 Å [EuTe₆ octahedron]. Te has 6 Eu at 3.26 Å.", "Formation energy: −1.983 eV per atom, from distorted bcc Eu (space group Cmme, antiferromagnetic in r²SCAN+D3) and trigonal Te (space group P3_121).", "Magnetism: ferromagnetic, with a net moment of 7.00 μB per formula unit (μ₀M = 1.183 T). The pairs that Te bridges at over 140° are Eu–Te–Eu at 6.51 Å (180°). The moments within atomic spheres, whose radii are about 0.4 of each atom's shortest bond and so grow with it, are Eu 6.89, Te −0.07 μB.", "This is the lowest state found from five collinear starts. On the structure relaxed from parallel spins, rougher runs with fewer k-points give the states these energies in meV per Eu, by the share of Eu–Eu pairs that are opposed: parallel, 0; half at 4.60 Å and all at 6.51 Å, +10.8; half at 4.60 Å and 2/3 at 6.51 Å, +12.4; 2/3 at 4.60 Å and none at 6.51 Å, +16.4. With each relaxed and with the full k-points, the best other state lies 10.4 meV per Eu higher. The list leaves out further states, from +16.7 up.", "Band gap (r²SCAN+D3): none, as the valence and conduction bands overlap, by at least 0.21 eV. The density of states at the Fermi level, averaged over about 0.1 eV, is 0.18 per eV per atom. Its spin polarisation is 100%, in favour of the majority spin. It is a half-metal: the minority spin has a gap of 1.97 eV, with the Fermi level 1.81 eV above the gap's lower edge. But r²SCAN puts europium's filled 4f states too high, which often closes a gap, and makes what is said of the two spins unreliable. The electrons here nearly fill whole bands, so the real crystal may well be a semiconductor."], "on_the_method": {"caveats": ["The density of states at the Fermi level, averaged over about 0.1 eV, is 0.18 per eV per atom. Its spin polarisation is 100%, in favour of the majority spin. It is a half-metal: the minority spin has a gap of 1.97 eV, with the Fermi level 1.81 eV above the gap's lower edge. But r²SCAN puts europium's filled 4f states too high, which often closes a gap, and makes what is said of the two spins unreliable."]}}, "run_times": {"this_calculation": ["r²SCAN+D3 single point, 6 runs (spin-polarised): from 4 s (2 atoms, 5×5×5 k-mesh) to 66 s (8 atoms, 256 k-points, light settings) on 4 vCPUs (Intel Xeon), summing to 2.1 min.", "r²SCAN+D3 single point (8 atoms, 256 k-points, spin-polarised, light settings): 12 s on 16 vCPUs (Intel Xeon).", "r²SCAN+D3 relaxation, 3 runs (2 atoms, spin-polarised): from 21 s (11×11×11 k-mesh, 4 steps) to 41 s (3,456 k-points, 2 steps) on 4 vCPUs (Intel Xeon), summing to 1.7 min.", "r²SCAN+D3 relaxation (4 atoms, 1,728 k-points, spin-polarised, 4 steps): 40 s on 16 vCPUs (Intel Xeon).", "r²SCAN+D3 single point with band energies, 4 runs (2 atoms, 3,456 k-points, spin-polarised): from 18 s (bands at 8 k-points) to 26 s (bands at 332 k-points) on 4 vCPUs, summing to 92 s.", "s-dftd3, D3 dispersion energies at several volumes (2 atoms): 1 s on 4 vCPUs (AMD EPYC).", "Together these used 36 vCPU-minutes."]}}